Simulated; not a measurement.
{"formula": "Y4Pd3", "space_group": "R-3m", "property": "plasma frequency and Fermi velocity", "method": {"name": "r²SCAN", "program": "The DFT code and BoltzTraP2 26.3.1", "known_error": "In our tests on 28 metals, its plasma frequencies missed the measured ones by 13% in the median and were mostly too high, most of all in the magnets Fe and FeSn, at 1.7 and 2.6 times the measured."}, "notes": ["BoltzTraP2 interpolated the bands from 132 irreducible k-points. The sums over the Fermi surface are at 300 K, without spin–orbit coupling. The plasma frequency is Drude's, unscreened. All electrons are taken to have one mean free path λ, which isn't calculated. Correlations that make electrons heavier are left out."], "structure": {"cell": {"a": 4.912, "c": 24.11}, "sites": [["Y", "6c", 0, 0, 0.1254], ["Y", "6c", 0, 0, 0.3756], ["Pd", "3a", 0, 0, 0], ["Pd", "6c", 0, 0, 0.2497]], "relaxed_in": "r²SCAN", "starting_structure": "a calculated one from the Alexandria database"}, "values": {"plasma_frequency_eV": 4.05, "rms_fermi_velocity_1e5_m_per_s": 4.77, "resistivity_times_mean_free_path_1e-16_ohm_m2": 14.8, "lowest_plasma_frequency_eV": 3.93, "highest_plasma_frequency_eV": 4.11, "resistivity_times_mean_free_path_along_best_axis_1e-16_ohm_m2": 14.5, "resistivity_times_mean_free_path_along_worst_axis_1e-16_ohm_m2": 15.4}, "ground_state": {"method": "r²SCAN", "program": "dft", "energy_above_hull_meV_per_atom": 73, "magnetic_order": "none"}, "notes_on_the_results": {"notes": ["The plasma frequency is 4.11 eV in the ab plane and 3.93 along c, with a root mean square of 4.05. On their own k-mesh, these sums have 0.66 states per eV and atom at the Fermi level.", "The resistivity times λ is 14.5 × 10⁻¹⁶ Ω m² in the ab plane and 15.4 along c, with a harmonic mean of 14.8."]}, "run_times": {"this_property": ["r²SCAN single point with band energies, 2 runs (7 atoms, 256 k-points): 14 s (bands at 58 k-points) and 18 s (bands at 132 k-points) on 4 vCPUs (AMD EPYC).", "r²SCAN single point with band energies (7 atoms, 256 k-points, bands at 320 k-points): 7 s on 16 vCPUs (AMD EPYC).", "BoltzTraP2, band interpolation and Boltzmann transport, 2 runs (7 atoms, 4 bands): 3 s (58 irreducible k-points) and 3 s (132 irreducible k-points) on 4 vCPUs (AMD EPYC).", "Together these used 4.4 vCPU-minutes."]}}